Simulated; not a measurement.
{"formula": "CePd2Al8", "space_group": "C2/m", "property": "magnetic moments under pressure", "method": {"name": "r²SCAN, from cells of slightly less and more volume with the shape and atoms relaxed, at 0 K", "program": "dft", "known_error": "In our tests of r²SCAN on three strongly magnetic metals, the net moment's fall with pressure was within 12% of the measured one in two of them, but three times too small in YFe₂, and in 29 crystals whose d ln m/d ln V was 1 or more, another meta-GGA found no magnetic order in half, and typically differed by a factor of two in the rest."}, "notes": ["The remaining notes are on the crystal's structure and ground state.", "r²SCAN leaves the 4f electron of trivalent Ce at the Fermi level, which can make an insulator a metal. A partly filled 4f shell has several states in r²SCAN, and a calculation can end in one that is up to 0.1 eV per atom above the lowest.", "r²SCAN can give a metal moments that are too large, or that the real one lacks, and can choose the wrong order."], "caution": "Some of these results are doubtful; see the notes after them.", "structure": {"cell": {"a": 11.534, "b": 4.413, "c": 9.133, "beta": 123.21}, "sites": [["Ce", "2a", 0, 0, 0], ["Pd", "4i", 0.1916, 0, 0.7675], ["Al", "4i", 0.0693, 0, 0.4157], ["Al", "4i", 0.2934, 0, 0.3683], ["Al", "4i", 0.3407, 0, 0.1029], ["Al", "4i", 0.3768, 0, 0.7039]], "relaxed_in": "r²SCAN", "starting_structure": "a calculated one from the Open Quantum Materials Database"}, "values": {"log_moment_slope_with_log_volume": 0.58, "hydrostatic_bulk_modulus_GPa": 102}, "ground_state": {"method": "r²SCAN", "program": "dft", "energy_above_hull_meV_per_atom": 0, "magnetic_order": "antiferromagnetic", "kind_of_order_is_decided_in_this_method": false}, "notes_on_the_results": {"notes": ["With 2% less and more volume (steps of 0.02 in ln V), and the shape and atoms relaxed, in the same magnetic order, the pressure changes by +2.12 and −1.94 GPa, which is a bulk modulus of 102 GPa. Each 1% of volume changes a by 0.37%, b by 0.32% and c by 0.31%, and the angles too.", "The integral of the spin density's size, which is 0.11 μB per atom, changes by −1.22% when squeezed and by +1.08% when stretched, so d ln m/d ln V is 0.58.", "Its elastic constants didn't settle whether the structure is mechanically stable, and these results are for it with its symmetry kept.", "The remaining notes are on the crystal's structure and ground state.", "The magnetic order is undecided, since the lowest states are too close to rank with confidence."]}, "run_times": {"this_property": ["r²SCAN relaxation in a fixed cell, 9 runs (22 atoms, 288 k-points, spin-polarised): from 2.4 min (2 steps) to 6.5 min (4 steps) on 16 vCPUs (AMD EPYC), summing to 31 min."]}}